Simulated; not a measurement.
{"formula": "Sc4CuC2Bi", "space_group": "P-6m2", "property": "relaxed structure and formation energy", "method": {"name": "r²SCAN", "program": "dft", "known_error": "On alloys and other crystals with few anions or none in our tests, it missed measured formation enthalpies by 0.05 eV per atom and volumes by 1.5% on average. Its competing phases and elements may have used any of our builds. Put on one zero, their energies agreed within 0.13 meV per atom in nine of ten, but about one magnetic run in fifty ended in another state."}, "notes": ["A learned potential took the relaxation's first steps, and DFT finished it. No distortion of lower symmetry was looked for, except any that an order of spins or orbitals brings, so the crystal may be unstable against one.", "The values with spin–orbit coupling rest on a further run, with no atom moved and the spins started along c. All the others leave it out.", "The hull is built from a list of measured and predicted phases of these elements, in the same method. Most of those were relaxed by a learned potential and then loosely by DFT, which in a few left the potential's cell as it was.", "In our tests the cohesive energies of 22 transition metals missed by 0.4 eV per atom on average, and a compound carries its elements' errors in proportion.", "Without spin–orbit coupling, which lowers free atoms of Tl, Pb, Bi and Po, the cohesive energy is too high.", "The states at the Fermi level are averaged over about 0.1 eV.", "A label such as Sc1 counts that element's sites, in the structure's order.", "Our list of phases has no other structure of this formula, so none was compared."], "caution": "Some of these results are doubtful; see the notes after them.", "values": {"formation_energy_eV_per_atom": -0.562, "energy_above_hull_meV_per_atom": 85, "cohesive_energy_eV_per_atom": 5.25, "band_gap_eV": 0.0, "states_at_fermi_level_per_eV_per_atom": 0.35, "unenhanced_sommerfeld_coefficient_mJ_per_K2_per_mol_of_atoms": 0.83, "density_g_per_cm3": 5.69, "volume_Å3_per_atom": 17.36, "magnetic_order": "ferromagnetic", "kind_of_order_is_decided_in_this_method": false, "net_moment_μB_per_formula_unit": 0.82, "formation_energy_with_spin_orbit_eV_per_atom": -0.554, "band_gap_with_spin_orbit_eV": 0.0, "states_at_fermi_level_with_spin_orbit_per_eV_per_atom": 0.36, "dimensions_of_bonding": 3, "is_polar": false, "nearest_neighbours_Å": {"Sc–C": 2.27, "Sc–Cu": 2.78, "Sc–Bi": 3.21}, "neighbours": {"Sc1": "3 C at 2.27 Å, 9 Sc (3 at 3.10 and 6 at 3.41 Å) and 3 Bi at 3.21 Å", "Sc2": "3 C at 2.34 Å, 3 Cu at 2.78 Å and 9 Sc (3 at 3.10 and 6 at 3.41 Å)", "Cu": "6 Sc at 2.78 Å and 6 Cu at 3.41 Å", "C": "6 Sc (3 at 2.27 and 3 at 2.34 Å) [CSc₆ octahedron, angles 84 to 98°]", "Bi": "6 Sc at 3.21 Å and 6 Bi at 3.41 Å [anticuboctahedron]"}, "lowest_mixture_of_other_formulas": [{"formula": "Sc4C3", "space_group": "I-43d", "share_of_atoms": 0.325, "formation_energy_eV_per_atom": -0.641, "structure_is_from": "the Materials Project"}, {"formula": "Sc2CBi", "space_group": "P6_3/mmc", "share_of_atoms": 0.271, "formation_energy_eV_per_atom": -0.779, "structure_is_from": "OQMD"}, {"formula": "Sc10C3Bi4", "space_group": "I4/mmm", "share_of_atoms": 0.243, "formation_energy_eV_per_atom": -0.791, "structure_is_from": "Alexandria"}, {"formula": "Sc2Cu7", "space_group": "C2/m", "share_of_atoms": 0.161, "formation_energy_eV_per_atom": -0.219, "structure_is_from": "our own calculations"}], "energy_above_that_mixture_meV_per_atom": 85}, "structure": {"cell": {"a": 3.412, "c": 13.775}, "sites": [["Sc", "2g", 0, 0, 0.3162], ["Sc", "2h", "1/3", "2/3", 0.1426], ["Cu", "1a", 0, 0, 0], ["C", "2i", "2/3", "1/3", 0.2347], ["Bi", "1d", "1/3", "2/3", 0.5]], "relaxed_in": "r²SCAN", "before_relaxation": {"source": "a calculated one from the Open Quantum Materials Database", "space_group": "P-6m2", "cell": {"a": 3.418, "c": 13.796}, "sites": [["Sc", "2g", 0, 0, 0.3163], ["Sc", "2h", "1/3", "2/3", 0.1436], ["Cu", "1a", 0, 0, 0], ["C", "2i", "2/3", "1/3", 0.2333], ["Bi", "1d", "1/3", "2/3", 0.5]]}}, "notes_on_the_results": {"notes": ["Through its 3 C, each Sc shares edges with 3 Sc, and corners with 9 Sc (Sc–C–Sc 93 to 177°). That count leaves out Cu and Bi.", "The formation energy is relative to hcp Sc (ferromagnetic in r²SCAN, unlike the real metal; the moments lower that metal by about 40 meV per Sc atom), fcc Cu, graphite and rhombohedral Bi.", "The magnetic order is undecided, since a rougher run with opposed spins, which are slight within the atomic spheres, ended near or below parallel spins and wasn't followed up. DFT often gives a metal weak moments that the real one lacks, so this one's may not be real."]}, "run_times": {"relaxation_and_ground_state": ["The learned potential PET-MAD, first guess at the structure, which DFT may not use (8 atoms): 18 s on 4 vCPUs (AMD EPYC).", "r²SCAN single point, 9 runs: from 7 s (8 atoms, 300 k-points, light settings) to 44 s (8 atoms, 300 k-points, spin-polarised, light settings) on 4 vCPUs, summing to 3.2 min.", "r²SCAN single point, 2 runs (16 atoms, spin-polarised, light settings): 26 s (150 k-points) and 39 s (200 k-points) on 16 vCPUs (AMD EPYC).", "r²SCAN relaxation, 3 runs (8 atoms): from 13 s (900 k-points, 5 steps) to 25 s (900 k-points, spin-polarised, 5 steps) on 16 vCPUs (AMD EPYC), summing to 54 s.", "r²SCAN relaxation (8 atoms, 363 k-points, 5 steps): 22 s on 4 vCPUs (Intel Xeon).", "r²SCAN single point with band energies (8 atoms, 900 k-points, bands at 144 k-points, spin-polarised): 21 s on 16 vCPUs (AMD EPYC).", "r²SCAN single point with density of states (8 atoms, 243 k-points, 1,944-point k-mesh for the density of states, spin-polarised): 15 s on 16 vCPUs (AMD EPYC).", "r²SCAN+SOC single point with density of states (8 atoms, 243 k-points, 1,944-point k-mesh for the density of states): 35 s on 16 vCPUs (AMD EPYC).", "Together these used 66 vCPU-minutes."]}}